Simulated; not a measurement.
{"formula": "AgGe2BO6", "space_group": "C2/c", "property": "phonon spectrum", "method": {"name": "harmonic phonons by finite displacements in r²SCAN", "program": "Our DFT code for the forces and phonopy 4.13 for the interpolation, with our own scripts for the force constants and sums", "known_error": "In our tests of r²SCAN, 11 of 136 crystals with a measured structure had an imaginary mode, and in 7 crystals whose lowest mode was at 20i to 73i cm⁻¹, VASP's lay within 9 cm⁻¹ of it."}, "notes": ["The force constants are from frozen waves at 6 distinct wavevectors, on a superlattice that is at least 11 Å across.", "The LO–TO splitting is from Born charges and ε∞ found by perturbation theory in our DFT code with r²SCAN.", "The optical frequencies at Γ are without the shift of the longitudinal modes.", "The zone's boundary is listed only where a wave doubles the cell.", "The dispersion's lines are in the reciprocal axes of the conventional cell, and run from Γ up to the wave that doubles the primitive cell. A point with * is interpolated, which is least sure for the lowest branches, and can make a real mode imaginary. At ζ = 0 the longitudinal modes have their shift for that direction.", "A negative frequency is an imaginary one.", "Wavevectors q are in the reciprocal axes of the conventional cell.", "The remaining notes are on the crystal's structure and ground state.", "r²SCAN puts Cu's and Ag's filled d levels too high, so such a compound's gap is typically 0.8 to 1.5 eV too narrow, and can close."], "caution": "Some of these results are doubtful; see the notes after them.", "values": {"has_imaginary_modes": true, "most_imaginary_frequency_cm-1": -33, "most_imaginary_at": "q = (1, 0, 0)", "highest_frequency_cm-1": 1098, "optical_frequencies_at_gamma_cm-1": [34, 41, 53, 60, 68, 71, 98, 124, 130, 134, 174, 179, 199, 206, 208, 228, 236, 248, 254, 257, 260, 276, 280, 294, 302, 307, 337, 344, 346, 387, 448, 449, 468, 516, 534, 563, 576, 588, 590, 681, 695, 719, 756, 828, 846, 855, 871, 874, 876, 896, 912, 933, 974, 979, 1014, 1031, 1049], "highest_longitudinal_frequency_at_gamma_cm-1": 1098, "frequencies_at_zone_boundary_cm-1": {"q = (1, 0, 0)": [-33, 36, 43, 52, 58, 73, 90, 92, 103, 105, 129, 156, 160, 170, 177, 184, 196, 205, 217, 228, 246, 252, 253, 255, 268, 284, 294, 303, 330, 334, 357, 368, 374, 434, 460, 470, 521, 532, 565, 567, 595, 598, 685, 696, 739, 745, 830, 845, 865, 871, 883, 901, 903, 919, 967, 974, 981, 1048, 1049, 1051], "q = (1/2, 1/2, 0)": [32, 36, 40, 52, 54, 59, 70, 75, 89, 117, 134, 137, 152, 159, 170, 181, 212, 213, 228, 236, 241, 248, 261, 265, 274, 290, 295, 304, 322, 322, 345, 359, 402, 437, 455, 469, 522, 524, 568, 576, 592, 594, 691, 695, 729, 745, 836, 842, 860, 869, 871, 889, 916, 924, 965, 983, 1006, 1015, 1045, 1056], "q = (1/2, 1/2, 1/2)": [35, 35, 43, 49, 79, 80, 88, 125, 136, 146, 153, 163, 172, 174, 184, 199, 201, 208, 220, 225, 227, 244, 247, 255, 261, 273, 278, 292, 310, 330, 362, 364, 413, 425, 444, 456, 529, 544, 560, 569, 583, 585, 681, 692, 730, 752, 842, 855, 862, 870, 878, 902, 915, 933, 948, 971, 981, 1022, 1051, 1076], "q = (0, 0, 1/2)": [35, 35, 47, 47, 111, 111, 112, 112, 119, 119, 165, 165, 169, 169, 184, 184, 198, 198, 208, 208, 245, 245, 249, 249, 271, 271, 310, 310, 315, 315, 356, 356, 415, 415, 448, 448, 535, 535, 572, 572, 582, 582, 690, 690, 741, 741, 848, 848, 862, 862, 878, 878, 923, 923, 965, 965, 1010, 1010, 1066, 1066], "q = (1, 0, 1/2)": [38, 38, 52, 52, 110, 110, 114, 114, 128, 128, 142, 142, 165, 165, 187, 187, 213, 213, 229, 229, 236, 236, 254, 254, 261, 261, 295, 295, 314, 314, 360, 360, 426, 426, 446, 446, 532, 532, 565, 565, 585, 585, 686, 686, 736, 736, 851, 851, 867, 867, 891, 891, 929, 929, 966, 966, 1007, 1007, 1050, 1050]}, "dispersion_cm-1": {"(ζ, 0, 0)": {"ζ = 0": [0, 0, 0, 34, 49, 53, 60, 68, 71, 98, 124, 130, 134, 175, 179, 199, 208, 224, 228, 236, 248, 257, 257, 272, 276, 280, 293, 302, 309, 337, 344, 346, 425, 448, 449, 468, 516, 534, 573, 576, 588, 590, 681, 712, 719, 756, 830, 846, 855, 873, 874, 876, 912, 933, 974, 979, 984, 1014, 1049, 1059], "ζ = 1/2*": [33, 35, 42, 47, 52, 61, 79, 92, 96, 119, 125, 132, 148, 152, 172, 177, 214, 217, 225, 240, 240, 248, 253, 276, 280, 283, 298, 301, 312, 325, 347, 356, 407, 440, 454, 469, 521, 525, 569, 574, 592, 594, 689, 701, 730, 745, 838, 839, 860, 871, 880, 881, 912, 924, 971, 972, 1006, 1012, 1048, 1057], "ζ = 1": [-33, 36, 43, 52, 58, 73, 90, 92, 103, 105, 129, 156, 160, 170, 177, 184, 196, 205, 217, 228, 246, 252, 253, 255, 268, 284, 294, 303, 330, 334, 357, 368, 374, 434, 460, 470, 521, 532, 565, 567, 595, 598, 685, 696, 739, 745, 830, 845, 865, 871, 883, 901, 903, 919, 967, 974, 981, 1048, 1049, 1051]}, "(0, ζ, 0)": {"ζ = 0": [0, 0, 0, 34, 41, 53, 68, 71, 72, 98, 124, 130, 134, 174, 179, 199, 206, 216, 228, 236, 254, 255, 260, 270, 276, 280, 294, 302, 307, 337, 344, 369, 387, 448, 460, 468, 516, 534, 563, 576, 588, 598, 681, 695, 719, 756, 828, 846, 855, 871, 874, 896, 912, 933, 953, 979, 988, 1031, 1049, 1057], "ζ = 1/2*": [20, 31, 42, 51, 56, 59, 63, 79, 80, 97, 120, 138, 153, 169, 177, 191, 215, 220, 229, 232, 236, 241, 261, 264, 275, 278, 296, 302, 322, 337, 350, 371, 377, 441, 458, 469, 518, 534, 563, 572, 591, 598, 682, 696, 725, 753, 829, 844, 859, 871, 878, 902, 906, 925, 959, 978, 986, 1040, 1049, 1054], "ζ = 1": [-33, 36, 43, 52, 58, 73, 90, 92, 103, 105, 129, 156, 160, 170, 177, 184, 196, 205, 217, 228, 246, 252, 253, 255, 268, 284, 294, 303, 330, 334, 357, 368, 374, 434, 460, 470, 521, 532, 565, 567, 595, 598, 685, 696, 739, 745, 830, 845, 865, 871, 883, 901, 903, 919, 967, 974, 981, 1048, 1049, 1051]}, "(0, 0, ζ)": {"ζ = 0": [0, 0, 0, 34, 42, 53, 60, 68, 71, 98, 124, 130, 134, 174, 179, 199, 208, 208, 228, 236, 248, 255, 257, 263, 276, 280, 293, 302, 328, 337, 344, 346, 409, 448, 449, 468, 516, 534, 569, 576, 588, 590, 681, 699, 719, 756, 833, 846, 855, 874, 876, 881, 912, 933, 946, 974, 979, 1014, 1049, 1098], "ζ = 1/4*": [32, 34, 44, 48, 68, 74, 98, 99, 117, 127, 133, 138, 147, 162, 168, 180, 207, 215, 222, 229, 235, 248, 260, 268, 268, 285, 292, 304, 321, 328, 351, 351, 405, 440, 447, 458, 523, 536, 569, 574, 585, 587, 684, 697, 726, 754, 840, 847, 857, 871, 877, 878, 915, 930, 955, 971, 989, 1018, 1050, 1086], "ζ = 1/2": [35, 35, 47, 47, 111, 111, 112, 112, 119, 119, 165, 165, 169, 169, 184, 184, 198, 198, 208, 208, 245, 245, 249, 249, 271, 271, 310, 310, 315, 315, 356, 356, 415, 415, 448, 448, 535, 535, 572, 572, 582, 582, 690, 690, 741, 741, 848, 848, 862, 862, 878, 878, 923, 923, 965, 965, 1010, 1010, 1066, 1066]}}, "density_of_states": {"bin_width_cm-1": 100, "percent_of_modes": [12, 15, 19, 8, 6, 10, 3, 3, 10, 8, 5], "percent_imaginary": "<0.1"}, "mean_frequency_cm-1": null, "zero_point_energy_meV_per_atom": null, "vibrational_entropy_J_per_K_mol_atoms": null, "isochoric_heat_capacity_J_per_K_mol_atoms": null}, "structure": {"cell": {"a": 10.079, "b": 10.261, "c": 5.72, "beta": 121.53}, "sites": [["Ag", "4e", 0, 0.1352, 0.25], ["Ge", "8f", 0.1961, 0.4148, 0.0694], ["B", "4e", 0, 0.8028, 0.25], ["O", "8f", 0.0916, 0.2707, 0.0045], ["O", "8f", 0.1039, 0.111, 0.7063], ["O", "8f", 0.1477, 0.4788, 0.7518]], "relaxed_in": "r²SCAN", "starting_structure": "a calculated one from the Alexandria database"}, "ground_state": {"method": "r²SCAN", "program": "our DFT code", "energy_above_hull_meV_per_atom": 60, "magnetic_order": "none"}, "notes_on_the_results": {"notes": ["There are imaginary modes at 1 of the 6 wavevectors that were calculated. The lowest calculated mode is 33i cm⁻¹ at the zone-boundary point q = (1, 0, 0). It has 68% of its kinetic energy on O and 23% on Ge. O moves furthest. So the crystal would distort at 0 K, unless zero-point motion prevents it. Heat can make such a structure stable, which harmonic phonons can't show.", "The sums over the modes don't count as values, since they need every mode to be real. With every imaginary mode taken as a real one of the same size, the sums over the zone give a mean frequency of 452 cm⁻¹, a zero-point energy of 84.2 meV per atom, and at 298 K an entropy of 19.5 and a heat capacity of 16.8 J/(K·mol of atoms). The lowest gap in the spectrum runs from 470 to 516 cm⁻¹."]}, "run_times": {"this_property": ["Our DFT code, r²SCAN single point, 142 runs: from 10 s (20 atoms, 128 k-points) to 46 s (40 atoms, 64 k-points) on 16 vCPUs (AMD EPYC), summing to 69 min.", "Our DFT code, r²SCAN DFPT permittivity and Born charges with their ground state (20 atoms, 75 k-points, further k-points of its own for the field's response): 42 s on 16 vCPUs (AMD EPYC).", "phonopy, phonon spectrum and thermal properties from given force constants (20 atoms): 6 s on 4 vCPUs (AMD EPYC).", "phonopy, phonon density of states from given force constants (20 atoms): 4 s on 4 vCPUs (AMD EPYC).", "phonopy, phonon dispersion from given force constants (20 atoms): 2 s on 4 vCPUs (AMD EPYC).", "Together these used 19 vCPU-hours."]}}